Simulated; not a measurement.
{"what": "The least recoil energy that knocks C off a surface, as in sputtering and in the ion step of plasma atomic layer etching", "surface": "a free sheet of graphene", "kick": "It's given to the C atom, 25° from the outward normal, towards one azimuth that was drawn at random from those with no atom straight ahead.", "series": "Other records change the material, its ending, the modifier, its coverage, the kicked atoms or the angle.", "method": "Born–Oppenheimer molecular dynamics in plane-wave PAW DFT, with r²SCAN in VASP, a cutoff of 400 eV and no dipole correction. It has Γ alone, Gaussian smearing of 0.2 eV, whose free energy it follows, and the PAW file C.", "search": "The kicked atoms are given one common velocity, and the rest start still, at 0 K. Velocity Verlet moves them on VASP's forces, with no thermostat and a time step that keeps each move under about 0.1 Å. As bonds stretch, the electrons are solved again from spin-polarised starts, and a lower state is taken. A trial near the threshold then goes back to about where that state became the lower. The energy that it still gains is added to the outward motion of the kicked atoms and their ligands. A trial ends once the leading atom has turned back, or has come clear, with whatever it carries, by 2.5 Å more than the covalent radii's sum and at least 4 Å, or by 0.8 Å less once it's over the whole slab and pulled by under 0.2 eV/Å. One that does neither in 1.6 ps or 700 steps, or that nears the slab's next image, counts as not leaving. One that is clear counts as leaving if it has energy to spare. That is its kinetic energy along the normal, less the binding that remains and the numerical drift of the total energy, of which a hot molecule, or one with atoms that weren't kicked, is charged only its rise's share. The binding comes from the slab and the fragment calculated apart, each neutral and as it stands. Kicks are tried until one that takes it off and one that doesn't lie within 6%. That assumes that a stronger kick never does less, which can fail where the atom runs into others or can take them with it. Where that seemed likely, a weaker kick was tried too.", "limits": "This is one site and one direction, and counts only the first flight. What leaves is taken to be neutral, and the electrons stay in their lowest state that was found. Their total spin is free to change, which a real flight may be too quick for, and would then cost more. There are no vibrations, which would spread the threshold, and no spin–orbit coupling, which would lower it for a heavy open-shell atom. It isn't the ion energy at which sputtering begins, since an ion passes on only part of its energy, and that has to be turned outwards.", "check_against_measurements": "Three thresholds in r²SCAN were checked against electron-beam damage. A threshold's largest part is the energy to free an atom, which was checked by 24 elements' cohesive energies, without zero-point or spin–orbit terms. In r²SCAN those are a mean of 0.36 eV (6%) off, and the differences between elements 0.51 eV (25%), of which 94% have the right sign. The three thresholds meet the marks that were set beforehand, but those differences miss theirs, of 20%, so a comparison between elemental solids is rough. Graphite's own cohesive energy is 7.58 eV, 2.0% over its sublimation enthalpy at 298 K (CODATA, 1989).", "slab": "C₁₅₀, over 391 Å². The sheet has the bulk crystal's lattice, and hangs free. Its lattice is r²SCAN+rVV10's, from our DFT code. Its free atoms were relaxed in r²SCAN in VASP, to a largest force of 0.03 eV/Å.", "threshold_in_r²SCAN": {"eV": 21.0, "between_eV": [20.92, 22.07], "found": "where the spare energy vanishes, by interpolation", "the_C_leaves_just_above_it_as": "C", "ratio_to_the_frozen_removal_energy": 1.37}, "the_kicked_atoms": {"about": "In r²SCAN, before the kick. Bonds are judged by distance, up to 1.25 times the covalent radii's sum, but none is counted between a compound's cations, and only one for an H on a non-metal. Bader's charges scatter by about 0.1 e between like atoms.", "kicked_mass_Da": 12.0, "depth_of_the_C_under_the_highest_atom_Å": 0.0, "bonds_to_the_rest_Å": {"C–C": [1.42, 1.42, 1.42]}, "Bader_charges_e": {"the_kicked_C": -0.01, "mean_of_the_atoms_that_hold_it": {"C": 0.0}}}, "frozen_removal_energy": {"about": "The energy to take the kicked atoms far away with every atom frozen, theirs and the slab's, as single points on the r²SCAN structure. The slab and the free atoms are each neutral, and each the lowest that a few starting spins led to. The other methods start from r²SCAN's electronic states, and only rVV10 has long-range dispersion. Nothing relaxes, so it's more than a desorption energy.", "eV": {"r²SCAN": 15.37, "r²SCAN+rVV10": 15.54, "PBEsol": 16.23, "RPBE": 14.99}, "the_methods": "agree that it costs energy", "spread_eV": 1.24, "spread_%_of_r²SCAN's": 8.1, "moments_in_r²SCAN_μB": {"free C": 2, "the slab that is left": 1.92}, "note": "The slab that is left has 1.0 μB in PBEsol and 1.1 μB in RPBE."}, "trials_in_r²SCAN": [{"kick_eV": 20.92, "outcome": "C comes clear, but would fall back", "after_fs": 103, "steps_calculated": 77, "highest_rise_Å": 4.28, "kinetic_energy_along_the_normal_eV": 0.06, "binding_that_remains_eV": 0.15, "spare_eV": -0.12, "gained_by_changes_of_spin_state_eV": 0.17, "drift_of_the_total_energy_%_of_the_kick": 0.1}, {"kick_eV": 22.07, "outcome": "C leaves", "after_fs": 48, "steps_calculated": 50, "highest_rise_Å": 4.19, "kinetic_energy_along_the_normal_eV": 1.95, "binding_that_remains_eV": 0.22, "spare_eV": 1.79, "gained_by_changes_of_spin_state_eV": 0.04, "drift_of_the_total_energy_%_of_the_kick": -0.3}, {"kick_eV": 24.07, "outcome": "C leaves", "after_fs": 35, "steps_calculated": 48, "highest_rise_Å": 4.03, "kinetic_energy_along_the_normal_eV": 4.68, "spare_eV": 4.0, "drift_of_the_total_energy_%_of_the_kick": 0.0}], "the_slowest_flight_that_left": {"about": "In r²SCAN, after the kick of 22.07 eV. The rise, the kinetic energy and the pull are along the normal, for the centre of mass of the kicked atoms with any ligands that hung on them, less any that have broken away. Their moment is that within the PAW spheres, which hold only part of it.", "columns": ["fs", "rise_Å", "kinetic_energy_eV", "the_cell's_potential_energy_eV", "pull_back_eV_per_Å", "moment_μB"], "rows": [[3.43, 0.57, 16.02, 3.46, 6.63, 0.0], [6.77, 1.08, 12.09, 8.18, 8.37, 0.0], [10.79, 1.58, 8.14, 11.83, 6.68, 0.25], [14.86, 2.01, 5.72, 13.78, 4.74, 0.5], [20.75, 2.52, 3.78, 15.64, 2.97, 0.76], [27.84, 3.02, 2.68, 16.96, 1.5, 0.92], [35.94, 3.52, 2.18, 17.31, 0.58, 1.0], [44.63, 4.02, 1.98, 17.28, 0.26, 1.03]], "hardest_pull_eV_per_Å": 8.37, "at_a_rise_of_Å": 1.08, "as_C_comes_clear": {"angle_from_the_normal_deg": 22, "kinetic_energy_of_its_sideways_motion_eV": 0.31, "kinetic_energy_of_the_slab_eV": 2.51, "largest_move_of_an_atom_of_the_slab_Å": 0.85}}, "least_energy_of_a_particle_that_could_give_the_kick": {"about": "By the kinematics of one elastic head-on collision, from the r²SCAN threshold. They hold only for one direct hit from behind the atom, as by an electron that has crossed a thin foil, and aren't thresholds for a plasma's ions.", "an_ion_eV": {"He": 28.0, "Ne": 22.4, "Ar": 29.5, "Kr": 47.9, "Xe": 68.3}, "an_electron_keV": 104.0}, "tests_of_the_method": {"The frozen removal energy in r²SCAN on a shifted 2×2 mesh": {"eV": 15.87, "difference_eV": 0.5, "difference_%": 3.2}}, "structure": {"about": "In Å, with atoms counted from 0.", "cell": [[18.41, 10.629, 0.0], [-18.41, 10.629, 0.0], [0.0, 0.0, 14.0]], "symbols": ["C", "C", "C", "C", "C", "C", "C", "C", "C", "C", "C", "C", "C", "C", "C", "C", "C", "C", "C", "C", "C", "C", "C", "C", "C", "C", "C", "C", "C", "C", "C", "C", "C", "C", "C", "C", "C", "C", "C", "C", "C", "C", "C", "C", "C", "C", "C", "C", "C", "C", "C", "C", "C", "C", "C", "C", "C", "C", "C", "C", "C", "C", "C", "C", "C", "C", "C", "C", "C", "C", "C", "C", "C", "C", "C", "C", "C", "C", "C", "C", "C", "C", "C", "C", "C", "C", "C", "C", "C", "C", "C", "C", "C", "C", "C", "C", "C", "C", "C", "C", "C", "C", "C", "C", "C", "C", "C", "C", "C", "C", "C", "C", "C", "C", "C", "C", "C", "C", "C", "C", "C", "C", "C", "C", "C", "C", "C", "C", "C", "C", "C", "C", "C", "C", "C", "C", "C", "C", "C", "C", "C", "C", "C", "C", "C", "C", "C", "C", "C", "C"], "positions": [[0.0, 0.0, 2.001], [-1.227, 2.125, 2.003], [-2.455, 4.251, 2.003], [-3.682, 6.377, 2.004], [-4.909, 8.503, 2.003], [-15.955, 10.629, 2.001], [1.228, 2.125, 2.002], [0.0, 4.251, 2.003], [-1.227, 6.377, 2.002], [-2.454, 8.503, 2.001], [-13.501, 10.628, 2.0], [-14.728, 12.755, 2.002], [2.455, 4.251, 2.003], [1.228, 6.377, 2.002], [0.0, 8.503, 2.0], [-11.046, 10.628, 2.001], [-12.273, 12.754, 2.002], [4.91, 4.251, 2.004], [3.682, 6.377, 2.003], [2.455, 8.503, 2.002], [-8.591, 10.629, 2.002], [-9.819, 12.754, 2.003], [-11.046, 14.881, 2.004], [6.137, 6.377, 2.005], [4.91, 8.503, 2.003], [0.0, 1.417, 2.002], [-1.227, 3.543, 2.003], [-2.454, 5.668, 2.003], [-3.682, 7.794, 2.003], [-4.909, 9.92, 2.002], [-15.955, 12.046, 2.002], [1.228, 3.542, 2.002], [0.0, 5.668, 2.002], [-1.227, 7.794, 2.001], [-2.454, 9.92, 2.001], [-13.5, 12.046, 2.001], [3.683, 3.542, 2.003], [2.455, 5.668, 2.003], [1.228, 7.794, 2.001], [0.0, 9.92, 2.0], [-11.046, 12.046, 2.002], [-12.273, 14.172, 2.004], [4.91, 5.668, 2.004], [3.682, 7.794, 2.003], [2.455, 9.92, 2.001], [-8.591, 12.046, 2.002], [-9.819, 14.172, 2.004], [7.364, 5.668, 2.005], [6.137, 7.794, 2.004], [4.91, 9.92, 2.002], [-6.137, 10.629, 2.001], [-7.364, 12.755, 2.003], [-8.591, 14.88, 2.003], [8.592, 6.377, 2.004], [7.364, 8.503, 2.003], [-3.682, 10.629, 2.001], [-4.909, 12.755, 2.002], [-6.137, 14.88, 2.003], [-7.364, 17.006, 2.002], [9.819, 8.503, 2.001], [-1.227, 10.628, 2.0], [-2.454, 12.755, 2.002], [-3.682, 14.88, 2.003], [-4.909, 17.006, 2.002], [12.274, 8.503, 2.0], [1.228, 10.628, 2.001], [0.0, 12.754, 2.002], [-1.227, 14.88, 2.004], [-2.454, 17.006, 2.003], [-3.682, 19.132, 2.002], [3.682, 10.629, 2.002], [2.455, 12.754, 2.003], [1.228, 14.881, 2.004], [0.0, 17.007, 2.005], [-1.227, 19.132, 2.003], [-6.136, 12.046, 2.002], [-7.364, 14.172, 2.003], [-8.591, 16.298, 2.003], [8.592, 7.794, 2.003], [7.364, 9.92, 2.002], [-3.681, 12.046, 2.002], [-4.909, 14.172, 2.002], [-6.136, 16.297, 2.002], [11.046, 7.794, 2.001], [9.819, 9.92, 2.001], [-1.227, 12.046, 2.001], [-2.454, 14.172, 2.003], [-3.682, 16.297, 2.003], [-4.909, 18.423, 2.001], [12.274, 9.92, 2.0], [1.228, 12.046, 2.002], [0.0, 14.172, 2.004], [-1.227, 16.298, 2.004], [-2.454, 18.423, 2.003], [14.729, 9.92, 2.001], [3.682, 12.046, 2.002], [2.455, 14.172, 2.004], [1.228, 16.298, 2.005], [0.0, 18.424, 2.004], [-1.227, 20.55, 2.002], [6.137, 10.629, 2.001], [4.91, 12.755, 2.003], [3.682, 14.88, 2.003], [2.455, 17.006, 2.004], [1.228, 19.132, 2.003], [8.592, 10.629, 2.001], [7.365, 12.755, 2.002], [6.137, 14.88, 2.003], [4.91, 17.006, 2.002], [3.682, 19.132, 2.001], [11.047, 10.628, 2.0], [9.82, 12.755, 2.002], [8.592, 14.88, 2.003], [7.364, 17.006, 2.002], [-12.273, 8.503, 2.0], [13.501, 10.628, 2.001], [12.274, 12.754, 2.002], [-7.364, 4.251, 2.004], [-8.591, 6.377, 2.003], [-9.819, 8.503, 2.002], [15.956, 10.629, 2.002], [14.728, 12.754, 2.003], [-4.909, 4.251, 2.004], [-6.136, 6.377, 2.005], [-7.364, 8.503, 2.003], [6.137, 12.046, 2.002], [4.91, 14.172, 2.003], [3.682, 16.298, 2.003], [2.455, 18.424, 2.003], [-17.183, 9.92, 2.002], [8.592, 12.046, 2.002], [7.365, 14.172, 2.002], [6.137, 16.297, 2.002], [4.91, 18.423, 2.001], [-14.728, 9.92, 2.001], [11.047, 12.046, 2.001], [9.819, 14.172, 2.003], [8.592, 16.297, 2.003], [-11.046, 7.794, 2.001], [-12.273, 9.92, 2.0], [13.502, 12.046, 2.002], [-6.136, 3.543, 2.004], [-7.364, 5.668, 2.004], [-8.591, 7.794, 2.003], [-9.819, 9.92, 2.001], [15.956, 12.046, 2.002], [-3.682, 3.543, 2.004], [-4.909, 5.668, 2.005], [-6.136, 7.794, 2.004], [-7.364, 9.92, 2.002]], "held_atoms": [], "kicked_atoms": [0], "direction_of_the_kick": [-0.298, 0.3, 0.906], "moves_of_over_0.2_Å_by_the_end_of_the_trial_at_22.07_eV": {"C 0": [-1.07, 1.02, 4.19], "C 1": [-0.1, 0.08, 0.44], "C 5": [0.0, -0.01, 0.29], "C 6": [-0.09, 0.01, 0.55], "C 25": [-0.13, 0.14, 0.83], "C 30": [-0.1, -0.01, 0.28], "C 74": [-0.01, 0.06, 0.49], "C 98": [-0.01, 0.04, 0.26], "C 99": [-0.06, 0.06, 0.59], "C 104": [0.03, -0.03, 0.28], "C 120": [-0.03, 0.07, 0.38], "C 129": [0.11, -0.1, 0.38]}}, "run_times": ["r²SCAN relaxation in VASP (150 atoms): 1,020 s on 32 vCPUs (AMD EPYC).", "single point in VASP (r²SCAN), 7 runs (149 to 150 atoms): 179 to 7,471 s each on 32 vCPUs (AMD EPYC, Intel Xeon).", "single points of a free atom or molecule in VASP, in several spin states (r²SCAN) (1 atoms): 94 s on 16 vCPUs (AMD EPYC).", "a leg of a r²SCAN trajectory in VASP, 13 runs (150 atoms): 3,233 to 12,789 s each on 32 vCPUs (AMD EPYC, Intel Xeon).", "single points in VASP (r²SCAN, r²SCAN+rVV10, PBEsol, RPBE), 2 runs (149 to 150 atoms): 300 to 2,424 s each on 32 vCPUs (AMD EPYC, Intel Xeon).", "single points of a free atom or molecule in VASP, in several spin states (r²SCAN, r²SCAN+rVV10, PBEsol, RPBE) (1 atoms): 43 s on 16 vCPUs (AMD EPYC).", "r²SCAN single point in VASP, with Bader's charges by critic2 (150 atoms): 292 s on 32 vCPUs (AMD EPYC)."]}